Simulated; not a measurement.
{"formula": "NpBr3", "space_group": "P6_3/m", "property": "relaxed structure and formation energy", "method": {"name": "r²SCAN+rVV10", "program": "dft", "known_error": "On compounds of Pa to Cm in our tests, with or without rVV10, it missed over 50 measured formation enthalpies by 0.07 to 0.08 eV per atom and 147 volumes by 2.2% on average."}, "notes": ["A learned potential took the relaxation's first steps, and DFT finished it. No distortion of lower symmetry was looked for, except any that an order of spins or orbitals brings, so the crystal may be unstable against one.", "The values with spin–orbit coupling rest on a further run, with no atom moved and the spins started along c. All the others leave it out. With Pa to Cm we haven't tested the coupling's effect on the formation energy against measurement, and it can differ much between functionals and between programs.", "The hull is built from a list of measured and predicted phases of these elements, in the same method. Most of those were relaxed by a learned potential and then loosely by DFT, which in a few left the potential's cell as it was.", "In our tests the cohesive energies of Th to Cm missed by up to 1 eV per atom.", "A partly filled 5f shell has several states in r²SCAN, and a calculation can end in one that is up to 0.1 eV per atom above the lowest, with another gap and another ranking of the magnetic orders.", "The moments on neptunium are the spins alone, without the orbital moment, which opposes the spin and is usually as large or larger. The real moments on neptunium, and their order, may be quite different, or they may vanish.", "Neptunium has no stable isotope, so this crystal is radioactive.", "Its gap is called direct or indirect in the zone of the magnetic cell, which is twice as large as the crystal's primitive cell and folds its bands. r²SCAN puts the filled 5f levels of neptunium too high and the empty ones too low, so the real gap may be much wider than r²SCAN's, as it was by 1.5 to 2 eV in our tests of three dioxides.", "With spin–orbit coupling a gap in r²SCAN+rVV10 is usually too narrow, so it needn't be nearer the real one than the gap without.", "r²SCAN+rVV10 can choose the wrong magnetic order, or give one to a crystal that really has none."], "caution": "Some of these results are doubtful; see the notes after them.", "structure": {"cell": {"a": 7.901, "c": 4.406}, "sites": [["Np", "2c", "1/3", "2/3", 0.25], ["Br", "6h", 0.3845, 0.0852, 0.25]], "relaxed_in": "r²SCAN+rVV10", "before_relaxation": {"source": "a measured one from the Crystallography Open Database", "space_group": "P6_3/m", "cell": {"a": 7.917, "c": 4.382}, "sites": [["Np", "2c", "1/3", "2/3", 0.25], ["Br", "6h", 0.375, 0.083, 0.25]]}}, "values": {"formation_energy_eV_per_atom": -1.952, "energy_above_hull_meV_per_atom": 0, "cohesive_energy_eV_per_atom": 4.29, "band_gap_eV": 1.97, "gap_is_direct": false, "least_direct_gap_eV": 2.0, "density_g_per_cm3": 6.65, "volume_Å3_per_atom": 29.77, "magnetic_order": "antiferromagnetic", "kind_of_order_is_decided_in_this_method": false, "net_moment_μB_per_formula_unit": 0.0, "formation_energy_with_spin_orbit_eV_per_atom": -1.886, "band_gap_with_spin_orbit_eV": 1.76, "dimensions_of_bonding": 3, "is_polar": false, "nearest_neighbours_Å": {"Np–Br": 3.05}, "neighbours": {"Np": "9 Br (6 at 3.05 and 3 at 3.12 Å) [NpBr₉ tricapped trigonal prism]", "Br": "3 Np (2 at 3.05 and 1 at 3.12 Å)"}, "lowest_mixture_of_other_formulas": [{"formula": "Np2Br5", "space_group": "P2_1/m", "share_of_atoms": 0.583, "formation_energy_eV_per_atom": -1.85, "structure_is_by_analogy": true}, {"formula": "NpBr4", "space_group": "I4_1/a", "share_of_atoms": 0.417, "formation_energy_eV_per_atom": -1.599, "structure_is_by_analogy": true}], "energy_above_that_mixture_meV_per_atom": -207}, "measured": ["Measured at an unlisted temperature: a = 7.917 Å and c = 4.382 Å (Nat. Nucl. Energy Ser. Div. Iv. Sec. B 14, 1473, 1949; COD 1536873). The relaxed volume is 0.1% larger. In the measured cell, the relaxed fractional coordinates put every atom within 0.07 Å of its measured place.", "Measurements find no magnetic order, down to 2.7 K, from the magnetic susceptibility (Jones et al., The Journal of Chemical Physics, 1974).", "Measured: density 6.62 g/cm³ (α, hexagonal).", "Measured: formation enthalpy -725 kJ/mol (hexagonal, 298 K).", "Measured: volume 29.73 Å³/atom (diffraction)."], "notes_on_the_results": {"notes": ["Through its 9 Br, Np shares faces with 2 Np, and edges with 6 Np.", "The formation energy is relative to α-Np and solid Br₂.", "Another structure of this formula, one from the Materials Project in space group Cmcm, lies 7 meV per atom above the crystal.", "The relaxed crystal is itself among the listed phases, one from the Materials Project, and the Materials Project or the COD lists a sample in its space group.", "In its magnetic order, a distortion shifts atoms by up to 0.04 Å, which is averaged out in the structure that is given. Before that averaging, Np has 9 Br (3 at 3.03, 3 at 3.07 and 3 at 3.12 Å).", "Its orders lie further apart than couplings of spins could put them, mostly by their fillings of the 5f orbitals, so the order is in doubt."]}, "run_times": {"relaxation_and_ground_state": ["r²SCAN+rVV10 single point, 7 runs (spin-polarised): from 22 s (8 atoms, 45 k-points, light settings) to 74 s (8 atoms, 225 k-points) on 4 vCPUs (AMD EPYC), summing to 5.1 min.", "r²SCAN+rVV10 single point, 3 runs (16 atoms, spin-polarised): from 40 s (40 k-points, light settings) to 61 s (96 k-points) on 16 vCPUs, summing to 2.4 min.", "r²SCAN+rVV10 relaxation, 2 runs (spin-polarised, 6 steps): 69 s (8 atoms, 54 k-points) and 2.7 min (16 atoms, 3×3×3 k-mesh) on 16 vCPUs (AMD EPYC).", "r²SCAN+rVV10 single point with band energies, 3 runs (16 atoms, spin-polarised): from 39 s (18 k-points, bands at 9 k-points) to 1.8 min (96 k-points, bands at 56 k-points) on 16 vCPUs (AMD EPYC), summing to 3.6 min.", "r²SCAN+rVV10+SOC single point with band energies, 2 runs (16 atoms, 18 k-points): 3.6 min (bands at 9 k-points) and 13 min (with a search for the band edges over many further k-points) on 16 vCPUs (AMD EPYC).", "Together these used 7.4 vCPU-hours."]}}